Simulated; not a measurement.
{"formula": "Fe3N", "space_group": "C222_1", "property": "surface energy and work function", "of": {"face": "(0 0 1)", "termination": "half a plane of N, with 3 Fe at 1.09 Å beneath it as cut"}, "method": {"name": "r²SCAN on a slab", "program": "dft", "known_error": "In our r²SCAN tests on four faces of Fe and Ni, work functions were 0.25 to 1.0 eV too low, and Fe's mean surface energy matched measurement; other magnets' are untested."}, "notes": ["The slab was started in the crystal's magnetic order, and no other was tried at the face.", "The surface stress is rough: in our test on one face of a metal, it went from 0.8 to 1.9 N/m with the mesh and the thickness.", "The moments are sizes, for each element's outermost atoms, however deep those lie. Each is within a sphere whose radius is about 0.4 of its atom's shortest bond, so a change in that bond at the face changes the value by that alone.", "The cut leaves half of one plane on each side, and a face that ends in a whole plane can have very different values.", "The cut breaks 46.8 Fe–Fe (2.54 to 2.83 Å) and 15.6 Fe–N (1.92 to 1.96 Å) bonds per nm², for the two new faces together.", "The slab is bare and stoichiometric. A learned potential (PET-OMat) chose its cut and starting positions, from which r²SCAN relaxed it. A reconstruction may have been missed, and no other thickness was tried.", "The remaining notes are on the crystal's structure and ground state.", "r²SCAN can give a metal moments that are too large, or that the real one lacks, and can choose the wrong order."], "caution": "The crystal's structure or ground state is in some doubt; see the notes after the results.", "values": {"surface_energy_J_per_m2": 1.91, "work_function_eV": 5.06, "tensile_surface_stress_averaged_over_directions_N_per_m": 0.6, "outer_atoms_move_out_from_slab_middle_A": {"N": -0.17}, "moment_within_spheres_of_topmost_atoms_μB": {"Fe": {"least": 2.41, "greatest": 2.72}}, "their_moment_within_spheres_in_the_crystal_μB": {"Fe": 2.55}}, "structure": {"cell": {"a": 4.788, "b": 8.028, "c": 4.36}, "sites": [["Fe", "4a", 0.1586, 0, 0], ["Fe", "8c", 0.1557, 0.347, 0.0137], ["N", "4b", 0, 0.8214, 0.25]], "relaxed_in": "r²SCAN", "starting_structure": "a measured one from the Crystallography Open Database", "slab": {"atoms": 48, "thickness_A": 13.1, "surface_cell": {"a": 4.79, "b": 8.03, "gamma": 90.0}}}, "ground_state": {"method": "r²SCAN", "program": "dft", "energy_above_hull_meV_per_atom": 76, "magnetic_order": "antiferromagnetic"}, "notes_on_the_results": {"notes": ["Another cut of this face gives 1.93 J/m², as the mean of its two sides.", "The remaining notes are on the crystal's structure and ground state.", "The crystal's relaxation began in space group P6_322 with 8 atoms in the primitive cell, and didn't keep that symmetry.", "Against the structure on which the magnetic orders were first compared, the lowest one's relaxation strains the crystal by up to 2.3% and shifts atoms by up to 0.10 Å."]}, "run_times": {"this_property": ["The learned potential PET-OMat, first guess at the structure, which DFT may not use (16 atoms): 11 s on 4 vCPUs (AMD EPYC).", "The learned potential PET-OMat, screening and relaxations of candidate slabs, 4 runs (at most 96 atoms): from 41 s (1 face) to 3.5 min (13 faces) on 16 vCPUs, summing to 5.9 min.", "r²SCAN relaxation in a fixed cell, 4 runs (spin-polarised, cell with vacuum): from 2.4 min (32 atoms, 72 k-points, 6 steps) to 6.7 min (48 atoms, 40 k-points, 9 steps) on 16 vCPUs (AMD EPYC), summing to 16 min.", "r²SCAN single point, 7 runs (spin-polarised): from 44 s (16 atoms, 1,404 k-points) to 4.7 min (48 atoms, 84 k-points, cell with vacuum) on 16 vCPUs (AMD EPYC), summing to 17 min.", "Together these used 10 vCPU-hours.", "These runs were for 4 cuts of its faces together."]}}